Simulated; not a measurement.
{"formula": "Cd2Re2O7", "space_group": "Fd-3m", "property": "sound speeds, the Debye temperature, and rough estimates of the thermal conductivity", "method": {"name": "Christoffel's equation for sound, starting from the crystal as relaxed in PBE+D3", "program": "The DFT code for the ground state", "in_general": "The elastic constants, from strained cells in the ground state's own method, give the speeds and the Debye temperature. Cahill's model gives the conductivity of a glass, and Slack's formula a rough one for the crystal, with no scattering calculated and the anharmonicity guessed from Poisson's ratio. In our test on 51 measured crystals, with r²SCAN's elastic constants, Slack's was typically off by a factor of 2.6, either way. The ground state's own program gives the stresses. Our own scripts fit the elastic constants to them, and apply the published formulas.", "caveats": ["The ground state's runs didn't search the filling of the open d or f shell, so a state of lower energy, perhaps with a gap, may have been missed."]}, "values": {"longitudinal_sound_speed_of_a_polycrystal_in_km/s": null, "shear_sound_speed_of_a_polycrystal_in_km/s": null, "Debye_mean_of_the_sound_speeds_in_km/s": null, "highest_sound_speed_in_any_direction_in_km/s": null, "lowest_sound_speed_in_any_direction_in_km/s": null, "acoustic_impedance_of_a_polycrystal_in_MRayl": null, "Debye_temperature_from_the_elastic_constants_in_K": null, "least_lattice_thermal_conductivity_at_300_K_by_Cahill's_model_in_W/(m_K)": null, "lattice_thermal_conductivity_at_300_K_by_Slack's_formula_in_W/(m_K)": null}, "structure": {"origin_choice": 2, "cell": {"a": 10.288}, "sites": [["Cd", "16c", 0, 0, 0], ["Re", "16d", 0.5, 0.5, 0.5], ["O", "8a", 0.125, 0.125, 0.125], ["O", "48f", 0.4353, 0.125, 0.125]], "relaxed_in": "PBE+D3", "starting_structure": "a measured one from the Crystallography Open Database"}, "notes_on_the_results": {"notes": ["Sound, from the elastic constants by the DFT code's PBE+D3: not settled. This state's structure is not its own minimum, so it has no elastic constants."]}}